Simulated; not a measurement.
{"material": "amorphous SiO₂/largely crystalline HfO₂ with an oxide layer of Ti, at 3.6×10¹⁴ cations/cm²", "family": "thinner and thicker dipole layers between amorphous silica and largely crystalline hafnia", "design": {"dopant": "Ti", "codopant": null, "share": 50, "cations": 4}, "added_cations_1e14_per_cm2": {"Ti": 3.63}, "method": "Learned potentials made this structure. NEP89 quenched the two films, and PET-MAD relaxed them, and then, with every mass set to 25 u, melted the middle of the stack at 5000 K, held it at 3200 K for 4.5 ps, cooled it to 1400 K in 9 ps and then to 100 K, and relaxed it. r²SCAN at 500 eV (PAW, Γ point, dipole correction) then relaxed it for up to 12 steps, towards 0.12 eV/Å. Atoms tagged 0 stayed where the potentials put them, and those tagged 2 moved as one body. The undoped stacks' and crystalline oxides' values were calculated beforehand in the DFT code, with the same PAW files. A threshold shift is the vacuum step of a blank, which is the same stack with a layer of HfO₂, less this stack's. The blank's layer has as many cations as this one. What HSE06 adds to the blank is taken from a blank with eight. No cell was tested for whether bonds still join the silica to the hafnia.", "check_against_measurements": "At this dose the method failed its check. With La, Al and Y, mean shifts from the blank were 0.165 V off, where predicting no shift gives 0.166, though the three came out in the measured order. From the stack with no layer, which wasn't the check's zero, they were 0.05 V off. The measured values were interpolated or scaled from other doses, and the other elements and quantities are unchecked at this one. Measured with Ti alone, in other stacks: about +0.25 V for 1 nm of its oxide (Maeng et al., Applied Physics Letters 96, 082905, 2010).", "limits": "There is no silicon channel, gate metal or fixed charge, and the layer was put at the interface by hand. The potentials have no explicit long-range electrostatics. PET-MAD's energies favour large dipoles more than r²SCAN's do, so it probably exaggerates differences between layers. The slab's free faces can set its gap. The melt's height is fixed by an assumed volume for each oxide, which the added thickness mostly repeats.", "note": "This is one small glass. Its step scatters from glass to glass by 0.6 to 1.2 V, depending on the layer, so only the mean of many is a prediction. A state's shares are as the DFT code divides it among the atoms, and another division would give other shares.", "zero_of_the_shifts": "The blank only adds HfO₂ to HfO₂, which should shift nothing, yet its vacuum step lies 0.21 ± 0.05 V from that of the stack with no layer, for an unknown cause. So the zero of these shifts is unsure by about that much, and those from the blank were mostly more negative than the measured ones. This layer's mean shift is negative from the blank and positive from the stack with no layer, so the calculation doesn't show which way it moves a threshold.", "threshold_shift_of_all_cells_V": {"mean": -0.083, "standard_error": 0.065, "cells": 126, "mean_from_the_stack_with_no_layer": 0.122}, "r2SCAN": {"vacuum_step_hafnia_less_silica_eV": -2.3, "slab_gap_eV": 3.385, "highest_filled_state_shares": {"Si": 0.01, "O": 0.94, "Hf": 0.02, "Ti": 0.04}, "lowest_empty_state_shares": {"Si": 0.01, "O": 0.19, "Hf": 0.02, "Ti": 0.78}, "threshold_shift_V": 0.48, "largest_force_left_eV_per_angstrom": 0.046, "dopants": {"Ti": {"effective_coordination_number": 4.2, "oxygen_bond_angstrom": 1.851, "share_of_its_oxygens_on_Si": 0.47, "share_of_its_oxygens_on_Hf": 0.47}}, "Si_O_Si_bridges": 42, "oxygens_on_one_Si": 12, "O_O_bonds": 0}, "structure_from_the_learned_potentials": {"cell_angstrom": [10.5, 10.5, 28.0], "elements": "Si Si Si O O O O O Si O O O O O O O O O Si O Si O O O Si O O O O O Si O Si O O Si Si O Si Si Si O O O Si O O O Si O O Si O Si Si O O O O O O O O Si O O O Si Si O Si Si Hf O O Hf Hf O Hf O O O O O O Hf O Hf O Hf Hf O O Hf Hf O O O O Hf O O Hf O O O O Hf Hf Hf O Hf O O O O O Hf O O O O O Hf O Hf Hf O Hf O O O Hf O Hf O O O O O Hf O O O Ti Ti Ti O Ti O O O O O O O", "tags": "101000110010010110110100101010110101100011110110011011010001100101011000122122212221121222221212122211121121112211112121112121221111222221211121111111111111", "positions_angstrom": [[6.244, 0.525, 11.963], [5.356, 6.507, 6.045], [5.428, 1.872, 9.391], [4.18, 5.397, 5.884], [1.628, 4.806, 5.812], [1.114, 8.47, 7.979], [4.858, 3.011, 10.362], [6.508, 5.636, 15.16], [8.049, 5.33, 6.257], [6.78, 2.412, 8.71], [9.196, 9.093, 12.2], [6.089, 2.103, 6.193], [2.906, 4.525, 8.108], [3.279, 3.751, 12.33], [0.042, 10.028, 6.18], [10.136, 0.717, 13.466], [6.067, 9.43, 12.094], [6.75, 5.894, 5.452], [2.848, 5.606, 9.325], [4.973, 8.495, 17.68], [1.043, 8.726, 6.387], [5.623, 7.925, 9.917], [2.514, 9.02, 5.828], [9.442, 9.755, 8.513], [0.577, 1.485, 9.816], [4.476, 9.098, 7.731], [3.688, 9.357, 10.619], [7.927, 3.803, 6.765], [2.228, 9.308, 12.655], [8.487, 1.21, 6.962], [0.227, 4.533, 10.595], [1.923, 0.757, 10.432], [0.017, 8.71, 9.137], [10.44, 4.625, 12.172], [3.513, 2.834, 6.171], [8.776, 7.928, 13.273], [9.286, 0.252, 12.159], [0.571, 7.324, 5.726], [4.574, 1.642, 6.544], [4.758, 7.742, 8.565], [4.499, 4.203, 11.375], [9.876, 0.829, 10.742], [5.863, 0.708, 10.402], [5.177, 1.219, 12.983], [0.358, 5.767, 6.165], [0.669, 3.047, 10.151], [0.922, 8.953, 10.438], [5.62, 6.753, 7.628], [9.351, 6.058, 8.691], [1.437, 5.53, 10.126], [9.32, 4.912, 9.834], [4.083, 9.208, 6.15], [4.018, 5.383, 10.405], [10.209, 5.146, 13.697], [9.804, 0.37, 7.384], [9.6, 7.432, 9.474], [4.896, 7.964, 5.426], [0.142, 5.61, 7.786], [4.504, 1.344, 8.149], [8.829, 0.866, 16.505], [7.419, 7.133, 12.907], [0.369, 1.413, 8.089], [4.37, 0.25, 5.726], [4.987, 8.593, 11.239], [9.456, 5.36, 5.43], [1.969, 6.343, 13.098], [3.315, 7.041, 8.731], [2.176, 9.754, 11.086], [7.193, 9.305, 15.404], [8.207, 6.273, 7.577], [3.06, 4.377, 6.485], [7.349, 2.369, 7.174], [4.436, 4.927, 18.478], [9.856, 5.218, 22.518], [6.36, 8.025, 22.573], [8.279, 0.159, 18.322], [1.11, 9.176, 22.142], [9.858, 10.468, 22.519], [8.107, 3.925, 22.147], [2.868, 8.2, 15.281], [1.108, 7.706, 20.752], [1.106, 5.182, 20.56], [2.857, 5.218, 22.514], [10.026, 4.027, 18.341], [9.893, 1.204, 18.969], [2.858, 1.342, 21.044], [1.047, 6.785, 17.068], [8.11, 9.175, 22.147], [6.355, 2.775, 22.574], [6.357, 1.339, 21.049], [1.108, 3.926, 22.142], [8.106, 2.454, 20.76], [6.371, 0.688, 18.814], [2.859, 6.592, 21.044], [6.258, 7.038, 16.809], [4.616, 10.431, 20.561], [9.785, 9.21, 18.652], [2.859, 8.028, 22.569], [4.613, 5.182, 20.562], [4.608, 3.926, 22.144], [3.573, 2.871, 15.088], [4.439, 6.113, 16.865], [1.022, 0.028, 18.351], [8.109, 7.705, 20.758], [6.116, 8.133, 15.12], [1.268, 1.339, 16.679], [8.107, 5.179, 20.564], [9.79, 7.827, 17.245], [4.546, 10.34, 18.343], [10.374, 0.525, 15.43], [4.611, 7.706, 20.756], [9.856, 1.34, 21.046], [7.64, 9.004, 17.013], [2.48, 4.144, 17.714], [8.919, 4.363, 14.324], [6.323, 5.993, 18.76], [8.107, 10.43, 20.564], [8.336, 5.027, 18.448], [6.357, 5.216, 22.521], [9.823, 6.535, 18.942], [4.552, 7.525, 12.392], [8.609, 8.889, 14.661], [1.106, 10.431, 20.56], [1.025, 5.253, 18.461], [9.861, 8.027, 22.57], [3.014, 7.64, 17.127], [4.612, 9.176, 22.144], [1.106, 2.455, 20.753], [2.82, 4.583, 14.019], [7.784, 0.88, 12.284], [2.599, 9.232, 18.274], [2.879, 6.355, 18.963], [6.359, 6.589, 21.048], [4.609, 2.456, 20.754], [9.857, 6.591, 21.046], [6.358, 10.466, 22.523], [2.859, 10.468, 22.512], [6.359, 2.833, 14.784], [2.856, 2.778, 22.568], [7.567, 3.796, 17.131], [3.13, 2.37, 16.998], [2.853, 1.174, 18.845], [9.858, 2.777, 22.571], [5.698, 4.856, 12.302], [7.473, 4.107, 15.371], [5.232, 1.506, 14.79], [5.818, 6.298, 13.426], [8.281, 6.458, 16.94], [2.917, 7.716, 13.51], [6.545, 0.212, 15.09], [4.147, 6.037, 14.275], [0.382, 9.395, 16.413], [4.786, 3.14, 17.897], [0.922, 4.593, 14.637], [9.865, 6.78, 13.704], [4.366, 0.753, 16.547]]}, "structure_after_r2SCAN": {"cell_angstrom": [10.5, 10.5, 28.0], "elements": "Si Si Si O O O O O Si O O O O O O O O O Si O Si O O O Si O O O O O Si O Si O O Si Si O Si Si Si O O O Si O O O Si O O Si O Si Si O O O O O O O O Si O O O Si Si O Si Si Hf O O Hf Hf O Hf O O O O O O Hf O Hf O Hf Hf O O Hf Hf O O O O Hf O O Hf O O O O Hf Hf Hf O Hf O O O O O Hf O O O O O Hf O Hf Hf O Hf O O O Hf O Hf O O O O O Hf O O O Ti Ti Ti O Ti O O O O O O O", "tags": "101000110010010110110100101010110101100011110110011011010001100101011000122122212221121222221212122211121121112211112121112121221111222221211121111111111111", "positions_angstrom": [[6.128, 0.58, 11.924], [5.356, 6.507, 6.045], [5.426, 1.864, 9.374], [4.18, 5.397, 5.884], [1.628, 4.806, 5.812], [1.114, 8.47, 7.979], [4.849, 2.97, 10.377], [6.273, 5.723, 15.069], [8.049, 5.33, 6.257], [6.78, 2.412, 8.71], [9.024, 9.147, 12.061], [6.089, 2.103, 6.193], [2.906, 4.525, 8.108], [3.124, 3.797, 12.22], [0.042, 10.028, 6.18], [10.034, 0.761, 13.323], [5.912, 9.499, 12.15], [6.75, 5.894, 5.452], [2.839, 5.609, 9.312], [4.698, 8.652, 17.524], [1.043, 8.726, 6.387], [5.611, 7.978, 9.917], [2.514, 9.02, 5.828], [9.442, 9.755, 8.513], [0.525, 1.529, 9.787], [4.476, 9.098, 7.731], [3.634, 9.417, 10.553], [7.927, 3.803, 6.765], [2.208, 9.425, 12.619], [8.487, 1.21, 6.962], [0.206, 4.562, 10.584], [1.86, 0.818, 10.425], [0.017, 8.71, 9.137], [10.393, 4.662, 12.163], [3.513, 2.834, 6.171], [8.572, 8.004, 13.138], [9.153, 0.302, 12.04], [0.571, 7.324, 5.726], [4.574, 1.642, 6.544], [4.758, 7.742, 8.565], [4.425, 4.174, 11.342], [9.772, 0.886, 10.652], [5.836, 0.657, 10.341], [5.01, 1.346, 12.836], [0.358, 5.767, 6.165], [0.637, 3.079, 10.149], [0.89, 8.991, 10.447], [5.62, 6.753, 7.628], [9.351, 6.058, 8.691], [1.43, 5.542, 10.123], [9.294, 4.92, 9.832], [4.083, 9.208, 6.15], [4.035, 5.369, 10.356], [10.023, 5.249, 13.639], [9.804, 0.37, 7.384], [9.61, 7.428, 9.478], [4.896, 7.964, 5.426], [0.142, 5.61, 7.786], [4.504, 1.344, 8.149], [8.562, 1.01, 16.323], [7.232, 7.178, 12.778], [0.369, 1.413, 8.089], [4.37, 0.25, 5.726], [4.914, 8.656, 11.2], [9.456, 5.36, 5.43], [1.783, 6.472, 12.955], [3.315, 7.041, 8.731], [2.139, 9.826, 11.049], [6.924, 9.406, 15.229], [8.207, 6.273, 7.577], [3.06, 4.377, 6.485], [7.349, 2.369, 7.174], [4.138, 5.061, 18.319], [9.552, 5.357, 22.351], [6.055, 8.164, 22.406], [7.986, 0.32, 18.132], [0.806, 9.315, 21.975], [9.554, 10.607, 22.352], [7.803, 4.064, 21.98], [2.64, 8.301, 15.165], [0.804, 7.845, 20.585], [0.802, 5.32, 20.393], [2.553, 5.357, 22.346], [9.738, 4.189, 18.158], [9.594, 1.355, 18.801], [2.554, 1.481, 20.876], [0.761, 6.954, 16.92], [7.806, 9.314, 21.98], [6.051, 2.914, 22.407], [6.053, 1.478, 20.882], [0.803, 4.065, 21.975], [7.801, 2.593, 20.593], [6.078, 0.827, 18.652], [2.555, 6.731, 20.877], [5.964, 7.174, 16.67], [4.312, 10.57, 20.394], [9.483, 9.365, 18.493], [2.555, 8.167, 22.402], [4.309, 5.321, 20.395], [4.304, 4.064, 21.977], [3.326, 2.992, 14.939], [4.15, 6.258, 16.722], [0.734, 0.182, 18.193], [7.804, 7.844, 20.591], [5.856, 8.225, 14.954], [0.999, 1.499, 16.535], [7.803, 5.318, 20.396], [9.497, 7.982, 17.089], [4.252, 10.486, 18.185], [10.137, 0.67, 15.29], [4.306, 7.845, 20.588], [9.552, 1.478, 20.879], [7.366, 9.143, 16.843], [2.2, 4.281, 17.585], [8.714, 4.458, 14.219], [6.03, 6.137, 18.611], [7.803, 10.568, 20.397], [8.049, 5.174, 18.286], [6.053, 5.355, 22.354], [9.53, 6.69, 18.786], [4.426, 7.543, 12.286], [8.35, 8.98, 14.507], [0.802, 10.57, 20.393], [0.733, 5.407, 18.283], [9.557, 8.166, 22.403], [2.731, 7.784, 17.01], [4.308, 9.315, 21.977], [0.802, 2.594, 20.586], [2.587, 4.703, 13.852], [7.664, 0.949, 12.243], [2.318, 9.392, 18.134], [2.579, 6.504, 18.808], [6.055, 6.728, 20.88], [4.304, 2.595, 20.587], [9.553, 6.73, 20.878], [6.054, 10.605, 22.356], [2.555, 10.607, 22.345], [6.12, 2.921, 14.673], [2.552, 2.917, 22.401], [7.282, 3.911, 17.005], [2.854, 2.519, 16.835], [2.562, 1.332, 18.687], [9.554, 2.916, 22.404], [5.592, 4.819, 12.317], [7.237, 4.194, 15.244], [4.959, 1.619, 14.645], [5.648, 6.336, 13.32], [7.999, 6.603, 16.794], [2.793, 7.788, 13.418], [6.266, 0.312, 14.946], [3.936, 6.096, 14.151], [0.124, 9.555, 16.288], [4.506, 3.281, 17.744], [0.729, 4.776, 14.626], [9.661, 6.872, 13.601], [4.078, 0.889, 16.392]]}, "run_times": ["melt and quench of 2 cells with the learned potential PET-MAD, 64 runs (156 atoms): 2,020 to 5,730 s each on 4 vCPUs (AMD EPYC, Intel Xeon).", "r²SCAN relaxation, 128 runs (156 atoms): 102 to 724 s each on 16 vCPUs (AMD EPYC, Intel Xeon).", "HSE06 single point, 4 runs (156 atoms): 364 to 575 s each on 16 vCPUs (AMD EPYC)."]}